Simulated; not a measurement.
{"material": "amorphous SiO₂/largely crystalline HfO₂ with an oxide layer of 75% Sr and 25% Ga", "family": "dipole layers between amorphous silica and largely crystalline hafnia", "design": {"dopant": "Sr", "codopant": "Ga", "share": 25}, "added_cations_1e14_per_cm2": {"Ga": 1.81, "Sr": 5.44}, "method": "Learned potentials made this structure. NEP89 quenched the two films, and PET-MAD relaxed them, and then, with every mass set to 25 u, melted the middle of the stack at 5000 K, held it at 3200 K for 4.5 ps, cooled it to 1400 K in 9 ps and then to 100 K, and relaxed it. r²SCAN at 500 eV (PAW, Γ point, dipole correction) then relaxed it for up to 12 steps, towards 0.12 eV/Å. Atoms tagged 0 stayed where the potentials put them, and those tagged 2 moved as one body. The undoped stacks' and crystalline oxides' values were calculated beforehand in the DFT code, with the same PAW files. A threshold shift is the vacuum step of a blank, which is the same stack with a layer of HfO₂, less this stack's.", "check_against_measurements": "This method missed its check: for six elements, differences between mean shifts were 0.32 V off, where 0.25 was allowed and predicting no change gives 0.44. That supports a large change's direction, and not its size. The other quantities are unchecked. No measured shift was compared for Ga. Measured with Sr alone, in other stacks: the most negative of five caps of unknown dose (Kirsch et al., Applied Physics Letters, 2008), whose shifts were 0.25 to 0.6 V in size (Sivasubramani et al., VLSI Symposium 2007).", "limits": "There is no silicon channel, gate metal or fixed charge, and the layer was put at the interface by hand. The potentials have no explicit long-range electrostatics. PET-MAD's energies favour large dipoles more than r²SCAN's do, so it probably exaggerates differences between layers. The slab's free faces can set its gap. The melt's height is fixed by an assumed volume for each oxide, which the added thickness mostly repeats.", "note": "This is one small glass. Its step scatters from glass to glass by 0.6 to 1.2 V, depending on the layer, so only the mean of many is a prediction. A state's shares are as the DFT code divides it among the atoms, and another division would give other shares.", "zero_of_the_shifts": "The blank only adds HfO₂ to HfO₂, which should shift nothing, yet its vacuum step lies 0.26 ± 0.05 V from that of the stack with no layer, for an unknown cause. So the zero of these shifts is unsure by about that much, and those from the blank were mostly more negative than the measured ones.", "threshold_shift_of_all_cells_V": {"mean": -0.777, "standard_error": 0.074, "cells": 128, "mean_from_the_stack_with_no_layer": -0.512}, "r2SCAN": {"vacuum_step_hafnia_less_silica_eV": -1.055, "slab_gap_eV": 3.676, "highest_filled_state_shares": {"O": 0.94, "Si": 0.01, "Hf": 0.04, "Sr": 0.01, "Ga": 0.0}, "lowest_empty_state_shares": {"O": 0.41, "Si": 0.0, "Hf": 0.59, "Sr": 0.0, "Ga": 0.0}, "threshold_shift_V": -0.571, "largest_force_left_eV_per_angstrom": 0.105, "dopants": {"Ga": {"effective_coordination_number": 4.14, "oxygen_bond_angstrom": 1.882, "share_of_its_oxygens_on_Si": 0.22, "share_of_its_oxygens_on_Hf": 0.78}, "Sr": {"effective_coordination_number": 5.27, "oxygen_bond_angstrom": 2.509, "share_of_its_oxygens_on_Si": 0.59, "share_of_its_oxygens_on_Hf": 0.48}}, "Si_O_Si_bridges": 43, "oxygens_on_one_Si": 10, "O_O_bonds": 0}, "structure_from_the_learned_potentials": {"cell_angstrom": [10.5, 10.5, 29.0], "elements": "O Si O O O O O O O O O O O Si Si Si O O Si Si O O O O Si Si O Si Si O Si O Si O O O O Si O Si Si O O O Si O O O O O Si O O O O O O O Si O Si O Si O O Si Si Si Si O O O O Hf O O O Hf O O O Hf O O Hf O O Hf Hf O O Hf O O O O Hf O O O O Hf Hf O Hf O Hf Hf O Hf O O O Hf O O Hf O O Hf O O O Hf Hf O Hf O O O O Hf Hf O O Hf O O O O O Hf O O Sr O Sr O Sr Sr O O O Sr Sr O O Ga O O Ga", "tags": "10011000111011110011001000001110011011000111110101101001111000011100110012112122211122112221111112212122222121121222112122112111221221122111222111111111111111111", "positions_angstrom": [[4.93, 9.121, 13.169], [8.002, 7.991, 6.09], [7.133, 3.147, 7.46], [8.027, 6.475, 9.5], [1.002, 7.128, 10.504], [8.863, 3.274, 5.553], [6.727, 7.056, 5.703], [1.797, 2.548, 8.54], [9.406, 7.515, 12.19], [6.271, 3.328, 12.003], [3.341, 7.885, 9.994], [3.029, 1.208, 6.626], [9.399, 10.084, 12.188], [5.805, 9.729, 12.036], [1.451, 4.322, 11.414], [1.18, 1.393, 14.651], [7.755, 9.486, 5.428], [6.931, 1.698, 5.204], [6.306, 5.021, 12.112], [1.579, 9.647, 16.67], [6.109, 5.636, 7.836], [7.339, 0.576, 7.564], [0.418, 3.818, 10.213], [2.779, 5.827, 8.441], [5.842, 5.8, 6.249], [6.678, 1.872, 8.331], [9.803, 2.257, 8.008], [6.895, 0.259, 6.005], [4.563, 8.823, 9.458], [8.664, 8.844, 17.536], [0.447, 6.957, 12.046], [10.271, 7.116, 8.221], [10.006, 3.238, 6.69], [3.098, 9.324, 16.186], [7.684, 5.437, 12.778], [5.298, 10.439, 6.008], [5.096, 5.384, 13.105], [7.063, 2.021, 11.495], [10.113, 4.796, 7.136], [2.876, 5.554, 6.842], [8.895, 7.682, 8.879], [7.101, 1.944, 9.88], [8.645, 2.106, 12.009], [5.011, 9.847, 10.604], [8.706, 8.797, 11.49], [2.059, 3.207, 12.315], [8.03, 8.326, 7.674], [2.669, 5.33, 10.911], [1.516, 6.285, 6.256], [8.431, 1.018, 17.412], [9.946, 1.076, 11.906], [4.183, 9.732, 8.173], [7.14, 8.799, 11.746], [0.881, 2.665, 6.041], [4.234, 6.1, 6.118], [9.142, 8.848, 9.946], [7.38, 2.31, 20.262], [1.211, 7.673, 13.234], [2.424, 6.561, 9.866], [3.01, 3.944, 6.648], [10.464, 6.344, 6.797], [6.355, 4.455, 5.433], [4.367, 0.51, 7.211], [0.43, 5.323, 12.293], [0.088, 1.273, 10.421], [6.42, 6.313, 9.276], [2.219, 2.569, 6.96], [7.271, 3.165, 5.848], [0.362, 2.458, 9.306], [5.754, 7.782, 9.169], [9.401, 7.14, 5.791], [5.075, 1.674, 8.114], [7.598, 10.163, 19.665], [9.094, 10.142, 23.368], [4.25, 4.818, 19.32], [1.746, 0.003, 18.025], [5.594, 8.678, 21.975], [8.999, 4.83, 19.665], [2.094, 0.901, 21.788], [2.095, 3.426, 21.977], [7.345, 0.935, 23.744], [4.171, 5.138, 17.168], [0.392, 2.386, 20.11], [5.462, 9.153, 17.762], [7.344, 7.56, 22.265], [3.843, 6.186, 23.736], [3.565, 10.21, 19.928], [0.86, 6.592, 18.075], [2.095, 10.143, 23.37], [3.846, 8.994, 23.796], [9.092, 0.895, 21.785], [5.483, 9.87, 19.8], [5.545, 1.17, 18.848], [6.32, 1.164, 15.965], [2.911, 6.709, 17.835], [5.806, 6.272, 17.649], [5.57, 3.079, 19.561], [3.845, 0.936, 23.74], [2.095, 8.676, 21.978], [9.273, 6.498, 18.684], [5.595, 6.152, 21.783], [7.347, 2.711, 16.781], [3.844, 2.311, 22.269], [9.094, 3.421, 21.98], [5.595, 4.895, 23.365], [7.341, 3.745, 23.795], [3.843, 7.562, 22.267], [2.005, 3.538, 19.68], [7.343, 8.994, 23.792], [7.156, 9.913, 16.727], [7.732, 3.978, 15.418], [0.346, 3.742, 23.795], [7.245, 7.636, 20.166], [5.595, 10.144, 23.368], [9.096, 8.673, 21.977], [0.342, 6.184, 23.745], [8.909, 1.331, 19.36], [4.331, 7.764, 20.137], [9.098, 6.145, 21.784], [1.649, 9.88, 19.972], [2.089, 6.15, 21.786], [3.845, 3.745, 23.794], [0.63, 8.02, 19.906], [8.96, 8.576, 19.394], [0.344, 7.556, 22.27], [5.934, 5.473, 10.559], [5.658, 6.373, 19.621], [2.752, 1.471, 14.735], [0.345, 8.992, 23.796], [7.344, 6.186, 23.736], [5.58, 3.473, 17.51], [2.094, 4.894, 23.368], [7.343, 2.308, 22.27], [8.791, 3.359, 18.351], [3.72, 2.508, 20.232], [0.345, 2.308, 22.269], [5.594, 3.428, 21.974], [4.419, 6.753, 15.693], [0.729, 5.061, 19.516], [2.41, 3.329, 17.77], [5.597, 0.902, 21.788], [9.095, 4.893, 23.368], [0.342, 0.933, 23.74], [10.175, 10.302, 19.681], [9.851, 8.527, 14.782], [6.35, 0.782, 12.228], [3.975, 1.209, 16.955], [0.744, 8.281, 16.864], [3.561, 7.285, 13.527], [9.349, 3.938, 13.708], [3.298, 4.283, 15.524], [7.484, 8.798, 15.187], [7.0, 4.794, 19.874], [6.722, 6.371, 15.02], [4.079, 3.065, 13.496], [0.496, 2.726, 15.322], [0.747, 10.491, 15.484], [1.595, 3.923, 16.17], [0.342, 1.328, 13.219], [0.606, 5.402, 16.536], [4.137, 8.008, 16.999]]}, "structure_after_r2SCAN": {"cell_angstrom": [10.5, 10.5, 29.0], "elements": "O Si O O O O O O O O O O O Si Si Si O O Si Si O O O O Si Si O Si Si O Si O Si O O O O Si O Si Si O O O Si O O O O O Si O O O O O O O Si O Si O Si O O Si Si Si Si O O O O Hf O O O Hf O O O Hf O O Hf O O Hf Hf O O Hf O O O O Hf O O O O Hf Hf O Hf O Hf Hf O Hf O O O Hf O O Hf O O Hf O O O Hf Hf O Hf O O O O Hf Hf O O Hf O O O O O Hf O O Sr O Sr O Sr Sr O O O Sr Sr O O Ga O O Ga", "tags": "10011000111011110011001000001110011011000111110101101001111000011100110012112122211122112221111112212122222121121222112122112111221221122111222111111111111111111", "positions_angstrom": [[4.939, 9.14, 13.161], [8.002, 7.991, 6.09], [7.133, 3.147, 7.46], [8.031, 6.476, 9.5], [1.018, 7.172, 10.472], [8.863, 3.274, 5.553], [6.727, 7.056, 5.703], [1.797, 2.548, 8.54], [9.394, 7.543, 12.147], [6.282, 3.334, 11.967], [3.376, 7.88, 9.998], [3.029, 1.208, 6.626], [9.342, 10.117, 12.142], [5.813, 9.743, 12.028], [1.412, 4.359, 11.382], [1.219, 1.424, 14.551], [7.755, 9.486, 5.428], [6.931, 1.698, 5.204], [6.318, 5.026, 12.044], [1.662, 9.642, 16.502], [6.109, 5.636, 7.836], [7.339, 0.576, 7.564], [0.389, 3.848, 10.175], [2.779, 5.827, 8.441], [5.842, 5.8, 6.249], [6.678, 1.872, 8.331], [9.803, 2.257, 8.008], [6.895, 0.259, 6.005], [4.582, 8.837, 9.46], [8.724, 8.964, 17.352], [0.441, 7.014, 12.006], [10.271, 7.116, 8.221], [10.006, 3.238, 6.69], [3.163, 9.304, 16.007], [7.713, 5.463, 12.648], [5.298, 10.439, 6.008], [5.117, 5.415, 13.032], [7.088, 2.03, 11.485], [10.113, 4.796, 7.136], [2.876, 5.554, 6.842], [8.895, 7.682, 8.879], [7.116, 1.942, 9.869], [8.672, 2.137, 11.976], [5.015, 9.876, 10.596], [8.679, 8.815, 11.456], [1.975, 3.238, 12.298], [8.03, 8.326, 7.674], [2.655, 5.34, 10.897], [1.516, 6.285, 6.256], [8.486, 1.145, 17.224], [9.95, 1.082, 11.862], [4.183, 9.732, 8.173], [7.115, 8.78, 11.705], [0.881, 2.665, 6.041], [4.234, 6.1, 6.118], [9.139, 8.871, 9.918], [7.414, 2.457, 20.076], [1.191, 7.751, 13.184], [2.434, 6.577, 9.857], [3.01, 3.944, 6.648], [10.464, 6.344, 6.797], [6.355, 4.455, 5.433], [4.367, 0.51, 7.211], [0.415, 5.384, 12.245], [0.102, 1.274, 10.385], [6.425, 6.327, 9.261], [2.219, 2.569, 6.96], [7.271, 3.165, 5.848], [0.358, 2.471, 9.294], [5.776, 7.803, 9.157], [9.401, 7.14, 5.791], [5.075, 1.674, 8.114], [7.636, 10.302, 19.442], [9.1, 10.277, 23.182], [4.266, 4.939, 19.144], [1.836, -0.004, 17.855], [5.599, 8.814, 21.789], [9.003, 4.931, 19.519], [2.1, 1.037, 21.602], [2.1, 3.562, 21.791], [7.35, 1.071, 23.558], [4.162, 5.209, 16.978], [0.395, 2.532, 19.932], [5.47, 9.299, 17.605], [7.349, 7.695, 22.079], [3.848, 6.321, 23.55], [3.611, 10.385, 19.789], [0.862, 6.656, 17.903], [2.1, 10.279, 23.184], [3.851, 9.129, 23.61], [9.098, 1.031, 21.599], [5.507, 9.982, 19.651], [5.597, 1.312, 18.669], [6.339, 1.294, 15.812], [2.901, 6.759, 17.654], [5.746, 6.496, 17.482], [5.588, 3.202, 19.385], [3.85, 1.071, 23.554], [2.1, 8.812, 21.791], [9.278, 6.607, 18.546], [5.6, 6.288, 21.597], [7.365, 2.837, 16.63], [3.849, 2.446, 22.083], [9.099, 3.557, 21.794], [5.6, 5.03, 23.179], [7.346, 3.881, 23.609], [3.848, 7.698, 22.08], [2.026, 3.664, 19.518], [7.348, 9.129, 23.606], [7.178, 10.057, 16.6], [7.719, 4.116, 15.276], [0.351, 3.878, 23.609], [7.22, 7.81, 19.976], [5.6, 10.28, 23.182], [9.101, 8.808, 21.791], [0.347, 6.319, 23.559], [8.943, 1.454, 19.179], [4.308, 7.898, 19.958], [9.103, 6.281, 21.598], [1.694, 9.964, 19.805], [2.094, 6.286, 21.6], [3.85, 3.88, 23.608], [0.643, 8.117, 19.727], [8.991, 8.69, 19.212], [0.349, 7.692, 22.084], [5.91, 5.458, 10.502], [5.647, 6.502, 19.452], [2.79, 1.52, 14.624], [0.35, 9.128, 23.61], [7.349, 6.322, 23.55], [5.6, 3.628, 17.33], [2.099, 5.03, 23.182], [7.348, 2.444, 22.084], [8.795, 3.494, 18.171], [3.74, 2.641, 20.054], [0.35, 2.443, 22.083], [5.599, 3.563, 21.788], [4.425, 6.767, 15.505], [0.736, 5.165, 19.353], [2.435, 3.425, 17.613], [5.602, 1.037, 21.602], [9.1, 5.029, 23.182], [0.347, 1.069, 23.554], [10.235, 10.436, 19.504], [9.826, 8.656, 14.713], [6.397, 0.779, 12.212], [4.008, 1.231, 16.811], [0.771, 8.318, 16.688], [3.533, 7.312, 13.402], [9.376, 3.992, 13.639], [3.247, 4.37, 15.35], [7.467, 8.957, 15.048], [7.005, 4.943, 19.693], [6.732, 6.508, 14.823], [4.06, 3.127, 13.387], [0.499, 2.738, 15.214], [0.815, 10.522, 15.368], [1.573, 3.981, 16.027], [0.391, 1.283, 13.133], [0.56, 5.449, 16.377], [4.245, 8.024, 16.847]]}, "run_times": ["melt and quench of 2 cells with the learned potential PET-MAD, 64 runs (161 atoms): 2,079 to 7,228 s each on 4 vCPUs (AMD EPYC, Intel Xeon).", "r²SCAN relaxation, 128 runs (161 atoms): 100 to 903 s each on 16 vCPUs (AMD EPYC, Intel Xeon).", "HSE06 single point, 4 runs (161 atoms): 386 to 603 s each on 16 vCPUs (AMD EPYC)."]}